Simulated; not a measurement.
{"formula": "K3NaRu2O8", "space_group": "C2/c", "property": "Bader charges", "method": {"name": "r²SCAN, with Bader's analysis of the density", "program": "our DFT code", "known_error": "In our tests on over 100 crystals, our DFT code's and VASP's mean charges of an element differed by 0.01 e in the median, and by about 0.3 e at most, in perchlorates, where our DFT code's match a calculation with all the electrons."}, "notes": ["A Bader charge is not an oxidation state: in a salt it's usually smaller, and in an alloy it also counts how the atoms share the space.", "Our own script averages the atoms' charges, and gives any maximum of the density on a bond between two like atoms of a non-metal or metalloid to those atoms.", "The remaining notes are on the crystal's structure and ground state.", "r²SCAN can choose the wrong magnetic order, or give one to a crystal that really has none."], "caution": "The crystal's structure or ground state is in some doubt; see the notes after the results.", "values": {"mean_charges_e": {"K": 0.87, "Na": 0.9, "Ru": 2.07, "O": -0.96}, "mean_basin_volumes_Å3": {"K": 19.2, "Na": 8.2, "Ru": 12.4, "O": 17.6}}, "structure": {"cell": {"a": 10.244, "b": 5.958, "c": 15.145, "beta": 91.42}, "sites": [["K", "4e", 0, 0.0672, 0.25], ["K", "8f", 0.1706, 0.4705, 0.9188], ["Na", "4a", 0, 0, 0], ["Ru", "8f", 0.1648, 0.4749, 0.6427], ["O", "8f", 0.0677, 0.2336, 0.6234], ["O", "8f", 0.0836, 0.305, 0.0824], ["O", "8f", 0.1818, 0.4316, 0.2521], ["O", "8f", 0.1851, 0.0481, 0.4128]], "relaxed_in": "r²SCAN", "starting_structure": "a calculated one from the Materials Project"}, "ground_state": {"method": "r²SCAN", "program": "our DFT code", "energy_above_hull_meV_per_atom": 21, "magnetic_order": "antiferromagnetic"}, "notes_on_the_results": {"notes": ["The remaining notes are on the crystal's structure and ground state.", "Without a U, the gap in r²SCAN of a compound with moments on an open d shell can be several times too narrow.", "The ground state leaves out spin–orbit coupling, which is strong on Ru, and can change or remove the moments, and with them the order and any gap."]}, "run_times": {"this_property": ["Our DFT code, r²SCAN single point with Bader charges (56 atoms, 48 k-points, spin-polarised): 1.9 min on 16 vCPUs (AMD EPYC)."]}}